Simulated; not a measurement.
{"formula": "Ca2NF", "space_group": "Fd-3m", "property": "relaxed structure and formation energy", "method": {"name": "r²SCAN", "program": "dft", "known_error": "On compounds other than oxides and halides in our tests, it missed measured formation enthalpies by 0.06 eV per atom and volumes by 1.6% on average. Its competing phases and elements may have used any of our builds. Put on one zero, their energies agreed within 0.13 meV per atom in nine of ten, but about one magnetic run in fifty ended in another state."}, "notes": ["A learned potential took the relaxation's first steps, and DFT finished it. No distortion of lower symmetry was looked for, except any that an order of spins or orbitals brings, so the crystal may be unstable against one.", "The hull is built from a list of measured and predicted phases of these elements, in the same method. Most of those were relaxed by a learned potential and then loosely by DFT, which in a few left the potential's cell as it was.", "The formation energy is relative to fcc Ca, N₂ molecules and F₂ molecules.", "The gap in r²SCAN is typically 20 to 30% too narrow, by our tests."], "structure": {"origin_choice": 2, "cell": {"a": 9.93}, "sites": [["Ca", "32e", 0.2396, 0.2396, 0.2396], ["N", "16c", 0, 0, 0], ["F", "16d", 0.5, 0.5, 0.5]], "relaxed_in": "r²SCAN", "before_relaxation": {"source": "a calculated one from the Open Quantum Materials Database", "space_group": "Fd-3m", "origin_choice": 2, "cell": {"a": 9.875}, "sites": [["Ca", "32e", 0.2401, 0.2401, 0.2401], ["N", "16c", 0, 0, 0], ["F", "16d", 0.5, 0.5, 0.5]]}}, "values": {"formation_energy_eV_per_atom": -2.262, "energy_above_hull_meV_per_atom": 0, "cohesive_energy_eV_per_atom": 4.72, "band_gap_eV": 2.28, "gap_is_direct": true, "least_direct_gap_eV": 2.28, "density_g_per_cm3": 3.07, "volume_Å3_per_atom": 15.3, "magnetic_order": "none", "dimensions_of_bonding": 3, "is_polar": false, "nearest_neighbours_Å": {"Ca–N": 2.38, "Ca–F": 2.59}, "neighbours": {"Ca": "3 N at 2.38 Å and 3 F at 2.59 Å [CaN₃F₃ octahedron, angles 85 to 95°]", "N": "6 Ca at 2.38 Å", "F": "6 Ca at 2.59 Å"}, "shortest_distances_of_other_pairs_Å": {"Ca–Ca": 3.22}, "lowest_mixture_of_other_formulas": [{"formula": "Ca3NF3", "space_group": "Pm-3m", "share_of_atoms": 0.583, "formation_energy_eV_per_atom": -3.081, "structure_is_by_analogy": true}, {"formula": "Ca3N2", "space_group": "Ia-3", "share_of_atoms": 0.417, "formation_energy_eV_per_atom": -0.953, "structure_is_from": "the Materials Project"}], "energy_above_that_mixture_meV_per_atom": -68}, "notes_on_the_results": {"notes": ["Through its 3 N and 3 F, Ca shares edges with 12 Ca, and corners with 6 Ca (Ca–N/F–Ca 180°).", "Another structure of this formula, one from the Materials Project in space group I4_1/amd, lies 4 meV per atom below the crystal, which counts as a tie, and has nearly the same volume.", "No moments survive from a start with parallel spins.", "The band gap is direct, at Γ. The valence bands are as high at L, to within 0.01 eV."]}, "run_times": {"relaxation_and_ground_state": ["r²SCAN single point, 2 runs (16 atoms): 11 s (4×4×4 k-mesh, spin-polarised) and 14 s (6×6×6 k-mesh) on 4 vCPUs (AMD EPYC).", "r²SCAN relaxation (16 atoms, 4×4×4 k-mesh, 5 steps): 14 s on 4 vCPUs (AMD EPYC).", "r²SCAN single point with band energies, 2 runs (16 atoms, 4×4×4 k-mesh): 9 s (bands at 20 k-points) and 9 s (bands at 9 k-points) on 4 vCPUs (AMD EPYC).", "Together these used 3.8 vCPU-minutes."]}}